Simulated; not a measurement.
{"formula": "CsAs4F13", "space_group": "I-4", "property": "band gap", "method": {"name": "HSE06, without phonons or spin–orbit coupling, but for the values that name the coupling", "program": "dft"}, "notes": ["HSE06's band edges were sought on its k-mesh, at points where the ground state's bands lie at or near their edges, and where its own levels pointed to a narrower gap. So a place that symmetry doesn't fix is usually taken from those bands, and is only rough.", "Coordinates of k are in the reciprocal axes of the conventional cell."], "structure": {"cell": {"a": 9.503, "c": 6.759}, "sites": [["Cs", "2a", 0, 0, 0], ["As", "8g", 0.0137, 0.3055, 0.4844], ["F", "2c", 0, 0.5, 0.25], ["F", "8g", 0.0764, 0.1658, 0.6367], ["F", "8g", 0.0835, 0.6463, 0.9237], ["F", "8g", 0.1141, 0.2409, 0.2885]], "relaxed_in": "r²SCAN", "starting_structure": "a measured one from the Crystallography Open Database"}, "values": {"band_gap_eV": 6.86, "gap_type": "indirect", "valence_top_at": "Γ", "conduction_bottom_at": "zone-boundary point k = (1, 0, 0)", "least_direct_gap_eV": 7.09, "least_direct_gap_at": "near k = (0.02, 0.03, 0.51)", "band_gap_with_spin_orbit_eV": 6.85}, "ground_state": {"method": "r²SCAN", "program": "dft", "energy_above_hull_meV_per_atom": 0, "band_gap_eV": 5.84, "magnetic_order": "none"}, "notes_on_the_results": {"notes": ["The gap with spin–orbit coupling is HSE06's, less the 0.01 eV that the coupling takes from the gap in r²SCAN on this structure."], "on_the_method": {"known_error": "In our tests on 19 halides to which it gave over 6 eV, HSE06 was 2 eV narrower than the measured gap on average."}}, "run_times": {"this_property": ["HSE06 single point with band energies (18 atoms, 3×3×3 k-mesh, bands at 5 k-points): 33 s on 16 vCPUs (AMD EPYC).", "r²SCAN+SOC single point with band energies (18 atoms, 32 k-points, with a search for the band edges over many further k-points): 45 s on 16 vCPUs (AMD EPYC).", "Together these used 21 vCPU-minutes.", "Of these, the runs added for a study of the band edges with spin–orbit coupling (methods run: r²SCAN+SOC) used 12 vCPU-minutes.", "A calculation may also rest on runs that weren't added for it."]}}